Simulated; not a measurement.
{"formula": "K2CdPH", "space_group": "P2_1/m", "property": "relaxed structure and formation energy", "method": {"name": "r²SCAN", "program": "dft", "known_error": "On compounds other than oxides and halides in our tests, it missed measured formation enthalpies by 0.06 eV per atom and volumes by 1.6% on average. Its competing phases and elements may have used any of our builds. Put on one zero, their energies agreed within 0.13 meV per atom in nine of ten, but about one magnetic run in fifty ended in another state."}, "notes": ["A learned potential took the relaxation's first steps, and DFT finished it. No distortion of lower symmetry was looked for, except any that an order of spins or orbitals brings, so the crystal may be unstable against one.", "The hull is built from a list of measured and predicted phases of these elements, in the same method. Most of those were relaxed by a learned potential and then loosely by DFT, which in a few left the potential's cell as it was.", "The formation energy leaves out zero-point energy, which matters with so much hydrogen.", "A label such as K1 counts that element's sites, in the structure's order.", "The formation energy is relative to bcc K, hcp Cd, black P (measured enthalpies usually start from red P or else from white P, which lies higher) and H₂ molecules.", "Our list of phases has no other structure of this formula, so none was compared.", "The gap in r²SCAN is typically 20 to 30% too narrow, by our tests."], "values": {"formation_energy_eV_per_atom": -0.405, "energy_above_hull_meV_per_atom": 2, "cohesive_energy_eV_per_atom": 2.1, "band_gap_eV": 1.67, "gap_is_direct": false, "least_direct_gap_eV": 1.72, "density_g_per_cm3": 3.05, "volume_Å3_per_atom": 24.22, "magnetic_order": "none", "dimensions_of_bonding": 3, "is_polar": false, "nearest_neighbours_Å": {"Cd–H": 1.97, "Cd–P": 2.64, "K–H": 2.88}, "neighbours": {"K1": "2 H at 2.88 Å (101° apart), 3 Cd (2 at 3.33 and 1 at 3.40 Å) and 3 P (1 at 3.34 and 2 at 3.36 Å) [1 more P at 3.91 Å]", "K2": "3 H (2 at 2.96 and 1 at 3.08 Å) and 3 P (1 at 3.35 and 2 at 3.40 Å)", "Cd": "1 H at 1.97 Å and 3 P (2 at 2.64 and 1 at 2.81 Å) [CdHP₃ tetrahedron, angles 104 to 114°]", "P": "3 Cd (2 at 2.64 and 1 at 2.81 Å) and 6 K at 3.34 to 3.40 Å", "H": "1 Cd at 1.97 Å and 5 K (2 at 2.88, 2 at 2.96 and 1 at 3.08 Å)"}, "shortest_distances_of_other_pairs_Å": {"Cd–Cd": 3.31, "K–K": 3.7}, "lowest_mixture_of_other_formulas": [{"formula": "KCdP", "space_group": "P4/nmm", "share_of_atoms": 0.6, "formation_energy_eV_per_atom": -0.483, "structure_is_by_analogy": true}, {"formula": "KH", "space_group": "Fm-3m", "share_of_atoms": 0.4, "formation_energy_eV_per_atom": -0.292, "structure_is_from": "the Materials Project"}], "energy_above_that_mixture_meV_per_atom": 2}, "structure": {"cell": {"a": 7.228, "b": 4.438, "c": 7.92, "beta": 107.62}, "sites": [["K", "2e", 0.1075, 0.25, 0.368], ["K", "2e", 0.2686, 0.25, 0.9543], ["Cd", "2e", 0.5612, 0.25, 0.6622], ["P", "2e", 0.6353, 0.25, 0.3341], ["H", "2e", 0.8217, 0.25, 0.8355]], "relaxed_in": "r²SCAN", "before_relaxation": {"source": "a calculated one from the Alexandria database", "space_group": "P2_1/m", "cell": {"a": 7.281, "b": 4.453, "c": 7.973, "beta": 107.64}, "sites": [["K", "2e", 0.1062, 0.25, 0.3688], ["K", "2e", 0.2693, 0.25, 0.9551], ["Cd", "2e", 0.5613, 0.25, 0.6619], ["P", "2e", 0.637, 0.25, 0.3334], ["H", "2e", 0.823, 0.25, 0.8347]]}}, "notes_on_the_results": {"notes": ["Through its 3 P and 1 H, Cd shares edges with 2 Cd, and corners with 2 Cd (Cd–P–Cd 114°). That count leaves out K.", "No moments survive from a start with parallel spins.", "The band gap is indirect, from the zone-boundary point k = (0, 0, 0.5) to the zone-boundary point k = (0.5, 0, 0). The least direct gap lies at the zone-boundary point k = (0.5, 0, 0). Here k is in the reciprocal axes of the conventional cell."]}, "run_times": {"relaxation_and_ground_state": ["The learned potential PET-MAD, first guess at the structure, which DFT may not use (10 atoms): 18 s on 4 vCPUs (AMD EPYC).", "r²SCAN single point, 2 runs (10 atoms): 15 s (36 k-points, spin-polarised) and 22 s (168 k-points) on 4 vCPUs (Intel Xeon).", "r²SCAN relaxation (10 atoms, 36 k-points, 5 steps): 14 s on 4 vCPUs (Intel Xeon).", "r²SCAN single point with band energies (10 atoms, 36 k-points, bands at 110 k-points): 9 s on 16 vCPUs (Intel Xeon).", "r²SCAN single point with band energies, 3 runs (10 atoms, 36 k-points): from 6 s (bands at 10 k-points) to 10 s (bands at 47 k-points) on 4 vCPUs (Intel Xeon), summing to 23 s.", "Together these used 8.5 vCPU-minutes."]}}